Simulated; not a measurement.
{"formula": "Ba2SrUO6", "space_group": "R-3", "property": "relaxed structure and formation energy", "method": {"name": "r²SCAN", "program": "dft", "known_error": "On compounds of Pa to Cm in our tests, with or without rVV10, it missed over 50 measured formation enthalpies by 0.07 to 0.08 eV per atom and 147 volumes by 2.2% on average."}, "notes": ["A learned potential took the relaxation's first steps, and DFT finished it. No distortion of lower symmetry was looked for, except any that an order of spins or orbitals brings, so the crystal may be unstable against one.", "The values with spin–orbit coupling rest on a further run, with no atom moved. All the others leave it out. With Pa to Cm we haven't tested the coupling's effect on the formation energy against measurement, and it can differ much between functionals and between programs.", "The hull is built from a list of measured and predicted phases of these elements, in the same method. Most of those were relaxed by a learned potential and then loosely by DFT, which in a few left the potential's cell as it was.", "In our tests the cohesive energies of Th to Cm missed by up to 1 eV per atom.", "Through its 9 O, Ba shares faces with 1 Sr and 1 U, edges with 6 Ba, 3 Sr and 3 U, and corners with 6 Ba. Through its 6 O, Sr shares faces with 2 Ba, edges with 6 Ba, and corners with 6 U. Through its 6 O, U shares faces with 2 Ba, edges with 6 Ba, and corners with 6 Sr.", "The formation energy is relative to bcc Ba, fcc Sr (ferromagnetic in r²SCAN, unlike the real metal; the moments lower that metal by about 8 meV per Sr atom), α-U and O₂ molecules.", "A real form can lie above another if it is made at high pressure or temperature. DFT can also misrank two forms, as r²SCAN puts rutile above anatase, and hcp Co above bcc.", "Uranium has no stable isotope, so this crystal is radioactive.", "Where empty 5f levels set the gap, that in r²SCAN can be far narrower than a hybrid functional's, and we haven't tested it against measurement.", "With spin–orbit coupling a gap in r²SCAN is usually too narrow, so it needn't be nearer the real one than the gap without."], "structure": {"cell": {"a": 6.331, "c": 15.067}, "sites": [["Ba", "6c", 0, 0, 0.2539], ["Sr", "3a", 0, 0, 0], ["U", "3b", 0, 0, 0.5], ["O", "18f", 0.0352, 0.4366, 0.246]], "relaxed_in": "r²SCAN", "before_relaxation": {"source": "a calculated one from the Materials Project", "space_group": "R-3", "cell": {"a": 6.324, "c": 15.063}, "sites": [["Ba", "6c", 0, 0, 0.2533], ["Sr", "3a", 0, 0, 0], ["U", "3b", 0, 0, 0.5], ["O", "18f", 0.0347, 0.439, 0.2456]]}}, "values": {"formation_energy_eV_per_atom": -3.338, "energy_above_hull_meV_per_atom": 7, "cohesive_energy_eV_per_atom": 6.18, "band_gap_eV": 2.53, "gap_is_direct": true, "least_direct_gap_eV": 2.53, "density_g_per_cm3": 6.63, "volume_Å3_per_atom": 17.43, "magnetic_order": "none", "formation_energy_with_spin_orbit_eV_per_atom": -3.366, "band_gap_with_spin_orbit_eV": 2.21, "least_direct_gap_with_spin_orbit_eV": 2.23, "dimensions_of_bonding": 3, "is_polar": false, "nearest_neighbours_Å": {"U–O": 2.09, "Sr–O": 2.47, "Ba–O": 2.66}, "neighbours": {"Ba": "9 O (3 at 2.66, 3 at 3.04 and 3 at 3.26 Å) [3 more O at 3.69 Å]", "Sr": "6 O at 2.47 Å [SrO₆ octahedron, angles 86 to 94°]", "U": "6 O at 2.09 Å [UO₆ octahedron]", "O": "1 U at 2.09 Å, 1 Sr at 2.47 Å and 3 Ba (1 at 2.66, 1 at 3.04 and 1 at 3.26 Å)"}, "shortest_distances_of_other_pairs_Å": {"Ba–U": 3.71, "Ba–Sr": 3.83}, "lowest_mixture_of_other_formulas": [{"formula": "Ba3UO6", "space_group": "P2_1/c", "share_of_atoms": 0.5, "formation_energy_eV_per_atom": -3.291, "structure_is_by_analogy": true}, {"formula": "BaSr2UO6", "space_group": "Pc", "share_of_atoms": 0.5, "formation_energy_eV_per_atom": -3.338, "structure_is_from": "the Materials Project"}], "energy_above_that_mixture_meV_per_atom": -24}, "measured": ["Measured on Ba2SrUO6 (perovskite type): formation enthalpy -3.376 eV/atom (298.15 K, solution calorimetry).", "Measured on Ba2SrUO6 (perovskite type): formation enthalpy -3257.3 kJ/mol (298.15 K, solution calorimetry)."], "notes_on_the_results": {"notes": ["The crystal lies 7 meV per atom above another structure of this formula, one from the Materials Project in space group P2_1/c. That structure has a formation energy of −3.345 eV per atom and 17.4 Å³ per atom, and is listed with 20 atoms in its primitive cell. On its own mesh of k-points, that structure's gap is 2.5 eV in r²SCAN. The Materials Project or the COD lists a sample in that space group.", "The relaxed crystal is itself among the listed phases, one from the Materials Project, and the Materials Project or the COD lists a sample in its space group.", "No moments survive from a start with parallel spins.", "The band gap is direct, at the zone-boundary point k = (0, 0.5, 1). The conduction bands are as low at the zone-boundary point k = (0, 0, 1.5), to within 0.01 eV. Here k is in the reciprocal axes of the conventional cell."]}, "run_times": {"relaxation_and_ground_state": ["r²SCAN single point, 3 runs (10 atoms): from 4 s (50 k-points) to 19 s (6×6×6 k-mesh) on 4 vCPUs, summing to 35 s.", "r²SCAN relaxation (10 atoms, 4×4×4 k-mesh, 6 steps): 13 s on 4 vCPUs (AMD EPYC 9R05).", "r²SCAN single point with band energies (10 atoms, 4×4×4 k-mesh, bands at 80 k-points): 5 s on 16 vCPUs (Intel Xeon).", "r²SCAN single point with band energies (10 atoms, 4×4×4 k-mesh, bands at 55 k-points): 13 s on 4 vCPUs (Intel Xeon 6975P-C).", "r²SCAN+SOC single point with band energies, 2 runs (10 atoms, 50 k-points): 34 s (bands at 8 k-points) and 3.5 min (with a search for the band edges over many further k-points) on 4 vCPUs.", "Together these used 22 vCPU-minutes."]}}